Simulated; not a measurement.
{"formula": "Ta2Ni21B6", "space_group": "Fm-3m", "property": "dilute substitutional solute", "of": {"solute": "As"}, "method": {"name": "r²SCAN supercell, relaxed in a fixed cell and corrected for its strain", "program": "dft", "known_error": "In pure non-magnetic metals, plain r²SCAN missed 22 measured heats of solution by 0.13 eV on average and up to 0.5, 32 changes of volume by 0.6 Å³ and up to 3.8, with transition metals' the worst, and 18 bindings with a vacancy by 0.07 eV and up to 0.2, and all three heats at saturation were 0.3 to 0.7 eV too high; no compound was checked."}, "notes": ["One atom of As took the place of one of Ta or Ni or B in a supercell of 116 atoms that repeats every 10.4 Å, and the atoms were relaxed in the fixed cell. Each of five unlike sites was calculated.", "An element's sites are numbered in the order in which the structure lists them.", "The values leave out spin–orbit coupling."], "structure": {"cell": {"a": 10.424}, "sites": [["Ta", "8c", 0.25, 0.25, 0.25], ["Ni", "4a", 0, 0, 0], ["Ni", "32f", 0.3841, 0.3841, 0.3841], ["Ni", "48h", 0, 0.1703, 0.1703], ["B", "24e", 0.2679, 0, 0]], "relaxed_in": "r²SCAN", "starting_structure": "a calculated one from the Materials Project"}, "values": {"replaces": "Ta", "heat_of_solution_from_its_element_eV": -0.81, "chemical_potential_of_the_replaced_atom_for_that_heat_from_its_element_eV": -1.81, "heat_of_solution_at_saturation_eV": -0.07, "change_of_volume_Å3_per_solute_atom": -1.1}, "ground_state": {"method": "r²SCAN", "program": "dft", "energy_above_hull_meV_per_atom": 0, "magnetic_order": "none"}, "notes_on_the_results": {"notes": ["Its heat of solution on Ta is −0.81 eV, counted from black As (space group Cmce, not its usual form), so dissolving it gives off heat. That is for the growth of the host that favours the solute most, with a chemical potential, counted from the element at 0 K, of −1.81 eV for Ta, in equilibrium with elemental Ni and solid Ni₃B from the Materials Project. The heat would be 0.49 eV on Ni1, 0.50 eV on B, 1.00 eV on Ni3 and 2.02 eV on Ni2, in the growth that favours each. So those differences needn't be site preferences. The As prefers the site of Ta to that of B by 1.39 eV where the host is grown poorest in Ta, the site of Ta to that of Ni1 by 1.16 eV where it is poorest in Ni, and the site of Ta to that of B by 1.08 eV where it is poorest in B. At saturation the heat on Ta is −0.07 eV, with chemical potentials, counted from the elements at 0 K, of −0.60 eV for As and −1.67 eV for Ta, in equilibrium with solid Ni₃B from the Materials Project and solid Ni₆BAs₂ from OQMD. That heat depends on how stable solid Ni₆BAs₂ really is, for which only a predicted structure was used. With little or no cost even then, it may dissolve far beyond the dilute limit, or form a compound that isn't listed.", "With the As on Ta, relaxing moves the nearest atoms: 16 Ni by between 0.12 Å inwards and 0.05 Å outwards. The As stays on the site, and as nearest neighbours has 16 Ni at 2.30 to 2.91 Å. By the cell's stress and the host's bulk modulus, each atom of As would shrink the crystal by 1.1 Å³, or 12% of a mean atom's volume. This state has no moments, and no run started with one on the solute.", "On Ni1 the As would change the volume by +3.5 Å³, and has 12 Ni at 2.51 Å and 6 B at 2.88 Å. On B it would change the volume by +12.0 Å³, and has 8 Ni at 2.19 to 2.26 Å. On Ni3 it would change the volume by +4.3 Å³, and has 2 B at 2.24 Å and 10 Ni at 2.28 to 2.67 Å. On Ni2 it would change the volume by +5.7 Å³, and has 3 B at 2.34 Å, 9 Ni at 2.41 to 2.59 Å and 1 Ta at 2.49 Å.", "No site between the atoms was calculated. Each cell was relaxed again after the As had been pushed 0.3 Å off its place, so that no symmetry could hold it. That gained no more than 0.02 eV. A lower form may still have been missed. Zero-point motion and the entropy of vibrations are left out."]}, "run_times": {"this_property": ["Choice of a supercell, 2 runs: 1 to 2 s each on 16 vCPUs (AMD EPYC).", "r²SCAN single point, 13 runs: from 10 s (29 atoms, 8×8×8 k-mesh) to 9.0 min (116 atoms, 3×3×3 k-mesh, spin-polarised) on 16 vCPUs, summing to 49 min.", "r²SCAN relaxation in a fixed cell, 15 runs (116 atoms, 3×3×3 k-mesh): from 27 s to 13 min (both of those: 5 steps) on 16 vCPUs, summing to 65 min.", "Together these used 30 vCPU-hours.", "Its runs, timed or not, include those on the perfect crystal, but not any shared ones behind its elements' energies and its competing phases."]}}